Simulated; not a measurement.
{"defect": "a vacancy of O", "passivant": "H", "place": "1.2 Å into the amorphous Hf₀.₅Zr₀.₅O₂ from interface 1, amorphous Hf₀.₅Zr₀.₅O₂ under amorphous SiO₂", "stack": "amorphous Hf₀.₅Zr₀.₅O₂ on amorphous SiO₂", "series": ["the passivants of one O vacancy (at O222, a vacancy of O) in a stack of amorphous Hf₀.₅Zr₀.₅O₂ on amorphous SiO₂, by the passivant", "H, at the vacancy that O222 leaves in a stack of amorphous HfO₂ on amorphous SiO₂, and in stacks of the same bonding, by the share of Zr among Hf and Zr"], "model": "The clean cell has 225 atoms and is 11.0 × 11.0 Å in the plane. It repeats 12 Å of amorphous Hf₀.₅Zr₀.₅O₂ and 12 Å of amorphous SiO₂, with no vacuum. The periodic stack has 12 Å of amorphous Hf₀.₅Zr₀.₅O₂ and 12 Å of amorphous SiO₂, with two abrupt interfaces and no hydrogen. Both glasses were melted and quenched together, with walls to keep their cations from mixing, on the learned potential NEP89, and then annealed on the learned potential PET-MAD, while a restraint kept the layers from polarising along the normal. This one was chosen from 12 that r²SCAN relaxed, by their energies, gaps, built-in fields and odd coordinations. It was made with Hf, of which Zr then replaced half. r²SCAN aged it by keeping whichever of 483 local disturbances lowered it, and relaxed its atoms and its period at a fixed area. It is one model of many possible local structures.", "method": "Plane-wave PAW DFT in our DFT code, with waves that fade out about a cutoff of 510 eV and end at 561, the one k-point (¼, ¼, ¼) and 0.01 eV of Gaussian smearing. The meta-GGA r²SCAN and the screened hybrid HSE06 each relaxed all the atoms, at a fixed lattice. The learned potential PET-MAD, which knows no charge, relaxed 34 starts of the bare defect and 44 with the passivant, and proposed their forms. Rough neutral single points, and then the relaxed states' orbitals, suggested which charges could be stable with the Fermi level between about -0.8 and 6.7 eV on HSE06's scale below. No charge past ±4 was tried, nor past ±2 in a cell that differs from the clean one only by an O atom or an added H. r²SCAN relaxed the likeliest forms, and any that were built by rule, with the charge +2, +1 or 0 when bare and +3, +2, +1 or 0 with the passivant. In each charge that the bare defect or the passivated one held, it also relaxed any new form among the lowest two that another learned potential found from those forms and 32 or more distortions. For the bare and the passivated defect that search had two rounds, whose starts and forms are counted together, repeats included. The second had more and other distortions, and handed up to twice as many forms to r²SCAN. HSE06 relaxed the lowest of them, and further starts. Each charge's lowest state was then solved again with a free spin and a search for lower electronic states. A charge counts only if it stays at the defect, and its periodic images are removed by this study's own solution of Komsa and Pasquarello's model for layered dielectrics. The single points are only of the charges that HSE06 holds. So small a cell can't show a shallow level. A layer's band edges are calculated apart, in the same functional on a k-mesh, and lined up by the potential at its inner atoms. They are the bulk material's, and lack a thin layer's confinement, though a monolayer's are those of the lone sheet. A crystal's have r²SCAN's shift from spin–orbit coupling, which nothing else has, and a glass's lie in the tails of its bands. No energy has vibrations or temperature.", "known_errors": "Against 10 measured activation energies of H₂'s reaction with dangling bonds and of the H's loss, with zero-point terms, HSE06 was 0.35 eV off on average (16% of their size). That missed our marks, but beat predicting no change between like cases. The others' mean misses were: HISS 0.36 eV (17%), r²SCAN 0.39 eV (18%). At the Si and Ge of a channel, its barriers counted from H₂ in the gas were on average 0.33 eV too low (21%), and its energies to free an H atom 0.48 eV too high (18%). Some of the measured barriers count from H₂ dissolved in the oxide, which could move that first error by 0.1 eV (6%) either way. Those are all in Si, SiGe, SiC or SiO₂, and no other material's, passivant's or step's energy was checked. r²SCAN's anharmonic X–H stretches were on average 2.6% from 12 measured ones, some of them on free surfaces. That failed our check, as it did no better between like cases than predicting no change. Against 10 measured levels of dangling bonds at Si and SiC under SiO₂, HSE06 was 0.58 eV off on average (28% of the gap). That failed our check, as it did no better between like cases than predicting no change. On Si its +1/0 levels were on average 0.31 eV too low (28%), and its 0/−1 levels 0.13 eV too high (12%). On SiC those of a C adatom over a second-layer C, which may not be the measured centre, were 2.01 eV too high (62%). Against 46 measured levels of main-group defects in bulk crystals, placed in the middle of such stacks' channels, HSE06 gave a value for 43, and was 0.13 eV off on average (7% of the gap). That missed our marks, but beat predicting no change between like cases. Against 24 measured levels of transition metals placed likewise, HSE06 was 0.18 eV off on average (13% of the gap). That passed our check. Against 9 measured levels in insulators, which are less surely assigned, HSE06 gave a value for 7, and was 0.54 eV off on average (8% of the insulator's calculated gap), mostly too low. That missed our marks, but beat predicting no change between like cases. Against 36 measured valence offsets at insulators, HSE06 was 0.73 eV off on average (36% of their size), mostly too low. That missed our marks, but beat predicting no change between like cases. HSE06's isotropic hyperfine couplings were a median of 22% from 9 measured ones. That missed our marks, but beat predicting no change between like cases. A 4×4 k-mesh moved r²SCAN's formation energies of seven defects by up to 0.03 eV (about 1%) in a stack on Si that is 12 Å wide, and a Si vacancy's by 0.18 eV (about 5%) in one of 11 Å. The search for forms had one round unless the method says two, and it can miss a lower one, above all in a glass. After one round, a harder search put some charge over 0.1 eV lower in r²SCAN in 18 of 70 random defects, by 0.55 eV on average (19% of those formation energies) and up to 1.3. After two, a third round did so in 8 of 50 others, by 0.47 eV on average (23% of those formation energies) and up to 1.0. A state with fewer than two unpaired electrons had our DFT code's light search for lower electronic states, and its standard one lowered none of 180 such states. In 139 defects, VASP's r²SCAN levels on the same structures differed by 0.02 eV on average (0.8% of the first layer's HSE06 gap). In 73 cases drawn at random, a wider search from another seed found a passivated form over 0.1 eV lower in r²SCAN for 21, by up to 3.44 eV (74% of its binding energy). In 69 cases, VASP's r²SCAN binding energy on the same structures differed by 0.03 eV on average (0.5%).", "notes": ["In HSE06's charge +3 the passivant has left the vacancy's neighbours, and bonds only to O50. The vacancy has itself moved or spread, so that charge's energies and levels include a rearrangement, which the bare defect's may lack. ", "In HSE06's charge +2 the passivant has left the vacancy's neighbours, and bonds only to O50. That charge's energies and levels are those of the open vacancy with the passivant beside it.", "The lone interstitial: In HSE06's charge +2 it brings the new bond O189–H226. In HSE06's charge +1 it brings the new bond O119–H226. In HSE06's charge −2 it brings the new bonds Hf6–O79, Hf8–H226, Zr9–O100, Zr9–H226, Hf14–O50 and Zr17–O163.", "Bare: In r²SCAN charge +2 lies 0.85 eV lower, by its relaxation alone, once the defect has moved to a site nearby, which isn't counted here.", "Bare: No vacancy was annealed. An ionic glass can close up around an ionised one, so charge +2 may reach lower forms, which would raise its levels. In two bulk cells of amorphous IGZO, anneals gained 0.5 to 0.9 eV, though much of that may have been the glass's own ageing.", "With the passivant: In HSE06 these atoms have left their sites in the clean stack, by up to 1.5 Å: in charge +3, O80. The energies and levels of such a charge include that rearrangement.", "With the passivant: In HSE06's charge +3 the stack has rebonded well beyond the defect, and an atom over 5 Å away has moved by over 1 Å. Its energy and levels include that rearrangement."], "conventions": "Edges, levels and orbitals count from each functional's own valence edge of amorphous Hf₀.₅Zr₀.₅O₂, where that layer comes nearest to the bare defect, though a lone interstitial inside that layer counts from the edge at its own place. A built-in field makes that edge vary with depth, which moves any energy that changes the charge. A binding energy is what it takes to remove the passivant, and a reaction energy is negative where passivation gives energy off. An energy at an edge or at mid-gap has the Fermi level there in amorphous Hf₀.₅Zr₀.₅O₂, and each defect in its lowest held charge. Atoms keep their numbers in the clean stack, added ones follow those, and z runs across the layers. Each near atom is at its periodic image nearest the defect, so a bond may cross the cell's edge. An IAO charge is an atom's charge in our DFT code's intrinsic atomic orbitals.", "band_edges_eV": {"HSE06": {"amorphous Hf₀.₅Zr₀.₅O₂": {"valence": 0.0, "conduction": 5.31}, "amorphous SiO₂": {"valence": -0.76, "conduction": 6.71}}, "HISS": {"amorphous Hf₀.₅Zr₀.₅O₂": {"valence": 0.0, "conduction": 6.11}, "amorphous SiO₂": {"valence": -0.87, "conduction": 7.67}}, "TASK": {"amorphous Hf₀.₅Zr₀.₅O₂": {"valence": 0.0, "conduction": 5.0}, "amorphous SiO₂": {"valence": -0.76, "conduction": 7.73}}, "r²SCAN": {"amorphous Hf₀.₅Zr₀.₅O₂": {"valence": 0.0, "conduction": 4.22}, "amorphous SiO₂": {"valence": -0.66, "conduction": 5.71}}}, "binding_energy_eV": {"against a free H atom": {"with both in charge +2": {"HSE06": 1.19, "HISS": 1.24, "r²SCAN": 1.29}, "with both in charge +1": {"HSE06": 3.62, "HISS": 3.71, "r²SCAN": 3.7}, "at the valence edge": {"HSE06": 5.83, "HISS": 6.4, "r²SCAN": 5.21}, "at mid-gap": {"HSE06": 3.17, "HISS": 3.35, "r²SCAN": 3.1}, "at the conduction edge": {"HSE06": 2.07, "HISS": 1.97, "r²SCAN": 2.53}}, "against interstitial H, as found at one place 4.5 Å into the amorphous Hf₀.₅Zr₀.₅O₂": {"at the valence edge, where HSE06 gives that the charge +2": {"HSE06": -0.29, "r²SCAN": 0.05}, "at mid-gap, where HSE06 gives that the charge +1": {"HSE06": -0.04, "r²SCAN": 0.05}, "at the conduction edge, where HSE06 gives that the charge −2": {"HSE06": -1.37, "r²SCAN": -0.6}}}, "reaction_energy_at_mid-gap_eV": {"exchanging atoms with H₂ molecules": {"HSE06": -0.91, "HISS": -1.09, "r²SCAN": -0.76}}, "effect on the gap of amorphous Hf₀.₅Zr₀.₅O₂": {"bare, it has a deep level in the gap; with the passivant, it has a deep level in the gap, but in charge +3 the passivant has left the vacancy": ["HSE06", "HISS", "TASK", "r²SCAN"]}, "lowest_held_charges_as_the_Fermi_level_rises_through_that_gap": {"bare": {"HSE06": ["+2", "0"], "HISS": ["+2", "0"], "TASK": ["+2", "0"], "r²SCAN": ["+2", "0"]}, "passivated": {"HSE06": ["+3", "+1"], "HISS": ["+3", "+1"], "TASK": ["+3", "+1"], "r²SCAN": ["+3", "+1"]}}, "charge_transition_levels_eV": {"bare": {"+2/+1, which are never the lowest together in HSE06": {"HSE06": 4.11, "HISS": 4.61, "TASK": 3.79, "r²SCAN": 3.22}, "+2/0": {"HSE06": 3.94, "HISS": 4.49, "TASK": 3.61, "r²SCAN": 3.14}, "+1/0, which are never the lowest together in HSE06": {"HSE06": 3.77, "HISS": 4.37, "TASK": 3.44, "r²SCAN": 3.06}}, "passivated": {"+3/+2, which are never the lowest together in HSE06": {"HSE06": 4.64, "HISS": 5.16, "TASK": 4.41, "r²SCAN": 3.91}, "+3/+1": {"HSE06": 3.16, "HISS": 3.65, "TASK": 2.68, "r²SCAN": 2.36}, "+2/+1, which are never the lowest together in HSE06": {"HSE06": 1.68, "HISS": 2.14, "TASK": 0.96, "r²SCAN": 0.81}}}, "agreement_of_the_functionals": {"spread_of_the_binding_energy_at_mid-gap": "0.25 eV, or 8% of HSE06's binding energy", "all_give_the_reaction_with_the_elements_one_sign": true}, "bare_at_mid-gap_in_HSE06": [{"charge": "+2", "net_spin_moment_mu_B": 0, "atoms": [{"atom": "Hf24", "bonds_angstrom": {"O72": 1.947, "O191": 2.017, "O162": 2.036, "O195": 2.075, "O80": 2.076}, "iao_charge": 1.65, "iao_charge_in_the_clean_stack": 1.61}, {"atom": "Hf40", "bonds_angstrom": {"O46": 1.953, "O207": 2.058, "O114": 2.059, "O209": 2.078, "O198": 2.086}, "iao_charge": 1.69, "iao_charge_in_the_clean_stack": 1.68}, {"atom": "Hf20", "bonds_angstrom": {"O50": 1.998, "O195": 2.074, "O91": 2.1, "O69": 2.139, "O106": 2.15, "O109": 2.163}, "iao_charge": 1.52, "iao_charge_in_the_clean_stack": 1.57}, {"atom": "Zr3", "bonds_angstrom": {"O78": 1.927, "O80": 2.004, "O120": 2.026, "O79": 2.031, "O109": 2.173}, "iao_charge": 1.56, "iao_charge_in_the_clean_stack": 1.61}, {"atom": "O114", "bonds_angstrom": {"Hf40": 2.059, "Hf36": 2.072, "Zr25": 2.229}, "bond_angles_degrees": [102.7, 106.7, 108.6], "iao_charge": -0.8, "iao_charge_in_the_clean_stack": -0.82}, {"atom": "Hf10", "bonds_angstrom": {"O179": 1.926, "O215": 2.013, "O177": 2.016, "O91": 2.035, "O195": 2.383}, "iao_charge": 1.62, "iao_charge_in_the_clean_stack": 1.59}, {"atom": "O220", "bonds_angstrom": {"Zr17": 2.009, "Hf8": 2.127, "Zr25": 2.143}, "bond_angles_degrees": [105.3, 119.7, 122.9], "iao_charge": -0.79, "iao_charge_in_the_clean_stack": -0.8}, {"atom": "Zr17", "bonds_angstrom": {"O194": 1.951, "O220": 2.009, "O219": 2.037, "O56": 2.067, "O211": 2.113}, "iao_charge": 1.61, "iao_charge_in_the_clean_stack": 1.6}], "distances_across_the_defect_angstrom": {"Hf24–Hf20": 3.67, "Hf24–Hf40": 4.73, "Hf40–Hf20": 4.83}, "new_bonds_angstrom": {"Hf14–O171": 2.56, "Hf40–O209": 2.08}, "broken_bonds_angstrom": {"Zr3–O114": 3.23, "Hf10–O220": 3.08, "Zr17–O78": 3.18, "Zr33–O195": 3.03, "Hf40–O50": 3.15}, "largest_move_of_a_host_atom_angstrom": {"within 5 Å": 1.15, "beyond": 0.8}, "included_correction_for_periodic_images_eV": 0.15}], "passivated_in_HSE06": [{"charge": "+3", "net_spin_moment_mu_B": 0, "atoms": [{"atom": "H226", "bonds_angstrom": {"O50": 0.968}, "iao_charge": 0.4}, {"atom": "Zr1", "bonds_angstrom": {"O210": 1.917, "O224": 1.992, "O47": 2.08, "O43": 2.127, "O215": 2.129}, "iao_charge": 1.65, "iao_charge_in_the_clean_stack": 1.63}, {"atom": "O79", "bonds_angstrom": {"Zr3": 2.022, "Zr35": 2.142, "Hf6": 2.174}, "bond_angles_degrees": [102.1, 105.6, 117.0], "iao_charge": -0.78, "iao_charge_in_the_clean_stack": -0.76}, {"atom": "Zr3", "bonds_angstrom": {"O78": 1.908, "O79": 2.022, "O80": 2.058, "O109": 2.1, "O120": 2.148}, "iao_charge": 1.57, "iao_charge_in_the_clean_stack": 1.61}, {"atom": "O114", "bonds_angstrom": {"Hf40": 2.036, "Hf36": 2.054, "Zr25": 2.252}, "bond_angles_degrees": [103.4, 106.0, 109.3], "iao_charge": -0.78, "iao_charge_in_the_clean_stack": -0.82}, {"atom": "Hf6", "bonds_angstrom": {"O107": 2.037, "O119": 2.071, "O98": 2.128, "O171": 2.158, "O79": 2.174, "O77": 2.195, "O191": 2.365}, "iao_charge": 1.55, "iao_charge_in_the_clean_stack": 1.59}, {"atom": "O80", "bonds_angstrom": {"Hf24": 1.995, "Zr3": 2.058, "Hf20": 2.145}, "bond_angles_degrees": [108.6, 111.6, 131.9], "iao_charge": -0.76, "iao_charge_in_the_clean_stack": -0.81}, {"atom": "Zr9", "bonds_angstrom": {"O184": 2.031, "O160": 2.035, "O113": 2.094, "O56": 2.095, "O163": 2.106}, "iao_charge": 1.65, "iao_charge_in_the_clean_stack": 1.63}], "new_bonds_angstrom": {"Hf6–O79": 2.17, "Hf14–O171": 2.42, "Hf20–O80": 2.15, "Zr35–O120": 2.4, "Hf40–O209": 2.07, "O50–H226": 0.97}, "broken_bonds_angstrom": {"Zr1–O79": 3.14, "Zr3–O114": 3.01, "Hf6–O80": 3.69, "Zr9–O204": 2.9, "Zr11–O69": 2.94, "Zr17–O78": 3.37, "Zr35–O43": 3.14, "Hf40–O50": 2.83}, "largest_move_of_a_host_atom_angstrom": {"within 5 Å": 1.56, "beyond": 1.23}, "included_correction_for_periodic_images_eV": 0.35, "near_atoms_angstrom": {"O80": [-0.27, -0.9, -1.03], "O50": [0.27, 1.93, -0.6], "Hf24": [0.39, -1.98, 0.51], "H226": [0.7, 1.99, 0.26], "Hf20": [1.29, 0.27, -1.9], "O162": [-1.38, -1.52, 1.41], "O114": [-2.48, 0.54, -0.22], "O195": [2.15, -1.39, -0.9], "O72": [1.63, -1.73, 1.97], "Hf40": [-2.06, 2.11, 1.01], "Zr3": [-1.69, -1.29, -2.47], "O46": [-0.52, 2.41, 2.2], "O109": [-0.42, 0.17, -3.28], "O91": [3.08, 0.94, -0.96], "Hf36": [-3.57, -0.79, 0.91], "O191": [-0.02, -3.92, 0.15], "O207": [-3.08, 0.88, 2.33], "O49": [1.06, 1.03, 3.71], "O78": [-3.44, -0.54, -2.58], "O79": [-1.8, -3.29, -2.19], "O107": [0.76, -2.85, -3.3], "O210": [-3.76, -2.42, -0.16], "Zr25": [-3.95, 1.2, -1.79], "O77": [2.15, -4.14, -1.49], "Hf6": [0.08, -4.39, -2.16], "O98": [-0.76, 4.83, -1.34], "O120": [-1.55, -2.05, -4.48], "O215": [4.53, -2.51, -1.35], "Zr1": [-4.73, -3.73, -1.17], "O119": [1.17, 5.15, -3.14], "Zr35": [-2.74, -4.06, -3.95], "O171": [-1.14, -5.22, -3.74], "O163": [4.09, 3.11, -4.09], "O224": [-4.57, -3.64, -3.15], "O43": [-3.53, -5.48, -1.26], "O160": [-3.53, 4.88, -3.9], "O56": [-4.85, 1.73, -5.15], "O47": [5.13, -5.23, -0.28], "Zr9": [-5.02, 3.78, -4.74], "O113": [-4.01, 3.59, -6.57], "O184": [5.27, 5.46, -5.66]}}, {"charge": "+2", "net_spin_moment_mu_B": 1, "atoms": [{"atom": "H226", "bonds_angstrom": {"O50": 0.967}, "iao_charge": 0.39}, {"atom": "Hf24", "bonds_angstrom": {"O72": 1.948, "O162": 2.048, "O80": 2.083, "O191": 2.085, "O195": 2.268}, "iao_charge": 1.47, "iao_charge_in_the_clean_stack": 1.61}, {"atom": "Hf20", "bonds_angstrom": {"O195": 2.085, "O106": 2.096, "O91": 2.107, "O109": 2.151, "O69": 2.173, "O50": 2.325}, "iao_charge": 1.37, "iao_charge_in_the_clean_stack": 1.57}, {"atom": "Zr3", "bonds_angstrom": {"O78": 1.936, "O80": 2.006, "O120": 2.026, "O79": 2.035, "O109": 2.171}, "iao_charge": 1.56, "iao_charge_in_the_clean_stack": 1.61}, {"atom": "O114", "bonds_angstrom": {"Hf40": 2.053, "Hf36": 2.078, "Zr25": 2.223}, "bond_angles_degrees": [103.0, 105.9, 108.7], "iao_charge": -0.79, "iao_charge_in_the_clean_stack": -0.82}, {"atom": "Zr17", "bonds_angstrom": {"O194": 1.951, "O219": 2.03, "O220": 2.038, "O56": 2.055, "O211": 2.109}, "iao_charge": 1.61, "iao_charge_in_the_clean_stack": 1.6}, {"atom": "O78", "bonds_angstrom": {"Zr3": 1.936, "Zr25": 1.946}, "bond_angles_degrees": [125.2], "iao_charge": -0.72, "iao_charge_in_the_clean_stack": -0.79}, {"atom": "Hf40", "bonds_angstrom": {"O46": 1.973, "O114": 2.053, "O207": 2.057, "O198": 2.083, "O209": 2.085}, "iao_charge": 1.67, "iao_charge_in_the_clean_stack": 1.68}], "new_bonds_angstrom": {"Hf14–O171": 2.5, "Hf40–O209": 2.08, "O50–H226": 0.97}, "broken_bonds_angstrom": {"Zr3–O114": 3.16, "Zr17–O78": 3.16, "Hf40–O50": 2.85}, "largest_move_of_a_host_atom_angstrom": {"within 5 Å": 1.09, "beyond": 0.68}, "hirshfeld_spins": {"Hf24": 0.36, "Hf20": 0.34}, "hyperfine_couplings_MHz": [{"atom": "Hf24", "isotope": "Hf-177", "isotropic": 242.3, "principal_values": [224.7, 227.1, 275.0]}, {"atom": "Hf20", "isotope": "Hf-177", "isotropic": 172.8, "principal_values": [157.1, 165.0, 196.4]}, {"atom": "O50", "isotope": "O-17", "isotropic": -19.2, "principal_values": [-27.3, -15.3, -15.1]}, {"atom": "O195", "isotope": "O-17", "isotropic": -15.6, "principal_values": [-25.2, -11.0, -10.7]}], "localised_orbitals": [{"eV": 2.83, "spin": "up", "filling": 1.0, "share_on_the_near_atoms": 0.44, "largest_shares": {"Hf24": 0.29, "Hf20": 0.27, "O195": 0.08, "O80": 0.06}}], "included_correction_for_periodic_images_eV": 0.16}, {"charge": "+1", "net_spin_moment_mu_B": 0, "atoms": [{"atom": "H226", "bonds_angstrom": {"Hf24": 2.023, "Hf40": 2.165, "Hf20": 2.241}, "bond_angles_degrees": [105.2, 113.5, 138.4], "iao_charge": -0.33}], "new_bonds_angstrom": {"Hf20–H226": 2.24, "Hf24–H226": 2.02, "Hf40–H226": 2.17}, "largest_move_of_a_host_atom_angstrom": {"within 5 Å": 0.24, "beyond": 0.14}, "included_correction_for_periodic_images_eV": 0.03}], "hydrogen's_vibrations_in_r²SCAN": {"charge": "+3", "stretches_with_only_that_bond's_atoms_moving_per_cm": [{"bond": "O50–H226", "length_angstrom": 0.973, "with_H": {"harmonic": 3659, "anharmonic_fundamental": 3490}, "with_D": {"harmonic": 2664, "anharmonic_fundamental": 2573}}], "harmonic_modes_of_its_H_with_all_other_atoms_held_per_cm": [697, 861, 3555], "their_zero_point_energy_eV": {"H": 0.317, "D": 0.224}}, "higher_forms_with_the_passivant": {"charge +3": {"r²SCAN": [{"eV_higher": 0.08, "net_spin_moment_mu_B": 0, "new_bonds_angstrom": {"Hf6–O79": 2.18, "Hf14–O171": 2.46, "Hf20–O80": 2.17, "Zr35–O120": 2.36, "Hf40–O209": 2.04, "O50–H226": 0.97}, "broken_bonds_angstrom": {"Zr1–O79": 3.1, "Zr3–O114": 3.12, "Hf6–O80": 3.71, "Zr17–O78": 3.36, "Zr35–O43": 3.16, "Hf40–O50": 3.1}}, {"eV_higher": 0.48, "net_spin_moment_mu_B": 0, "new_bonds_angstrom": {"Zr3–O210": 2.49, "Hf6–O79": 2.15, "Zr9–O64": 2.67, "Zr9–O100": 2.71, "Hf12–O74": 2.75, "Hf14–O171": 2.31, "Hf20–O80": 2.09, "Zr35–O120": 2.2, "Hf40–O209": 2.21, "O195–H226": 0.99}, "broken_bonds_angstrom": {"Zr1–O79": 3.14, "Hf6–O80": 3.72, "Zr9–O204": 3.23, "Zr11–O69": 3.16, "Hf12–O194": 3.26, "Zr17–O78": 3.17, "Zr35–O43": 3.19}}, {"eV_higher": 0.74, "net_spin_moment_mu_B": 0, "new_bonds_angstrom": {"Hf14–O171": 2.55, "Hf40–O209": 2.07, "O50–H226": 0.97}, "broken_bonds_angstrom": {"Zr3–O114": 3.19, "Hf10–O220": 3.0, "Zr17–O78": 3.13, "Zr33–O195": 3.02, "Hf40–O50": 3.0}}, {"eV_higher": 0.84, "net_spin_moment_mu_B": 0, "new_bonds_angstrom": {"Hf8–O71": 2.56, "Hf14–O171": 2.53, "Zr19–O76": 2.7, "Hf40–O209": 2.17, "O72–H226": 0.98}, "broken_bonds_angstrom": {"Zr17–O78": 2.94, "Zr33–O195": 3.06}}, {"eV_higher": 1.47, "net_spin_moment_mu_B": 0, "new_bonds_angstrom": {"Hf8–O71": 2.48, "Hf14–O171": 2.49, "Zr19–O76": 2.55, "Hf40–O209": 2.2, "O46–H226": 1.01}, "broken_bonds_angstrom": {"Zr17–O78": 2.98, "Zr33–O195": 2.93, "Zr35–O43": 3.14}}]}, "charge +2": {"r²SCAN": [{"eV_higher": 0.51, "net_spin_moment_mu_B": 1, "new_bonds_angstrom": {"Hf14–O171": 2.51, "Hf40–O209": 2.07, "O50–H226": 0.97}, "broken_bonds_angstrom": {"Zr3–O114": 3.21, "Hf10–O220": 3.0, "Zr17–O78": 3.19, "Zr33–O195": 3.04, "Hf40–O50": 2.99}}]}, "charge +1": {"HSE06": [{"eV_higher": 0.09, "net_spin_moment_mu_B": 0, "new_bonds_angstrom": {"Hf8–O71": 2.51, "Zr9–O100": 2.78, "Hf14–O171": 2.64, "Zr19–O76": 2.58, "Hf20–H226": 2.02, "Hf24–H226": 1.96, "Hf40–O209": 2.2}, "broken_bonds_angstrom": {"Zr11–O69": 2.92, "Zr17–O78": 2.94}}], "r²SCAN": [{"eV_higher": 0.06, "net_spin_moment_mu_B": 0, "new_bonds_angstrom": {"Hf8–O71": 2.46, "Zr9–O100": 2.78, "Hf14–O171": 2.65, "Zr19–O76": 2.57, "Hf20–H226": 2.02, "Hf24–H226": 1.95, "Zr35–O120": 2.7, "Hf40–O209": 2.21}, "broken_bonds_angstrom": {"Zr17–O78": 2.85}}, {"eV_higher": 0.2, "net_spin_moment_mu_B": 0, "new_bonds_angstrom": {"Hf8–O71": 2.43, "Hf14–O171": 2.43, "Zr19–O76": 2.64, "Hf20–H226": 1.94, "Hf24–H226": 1.91, "Hf40–O98": 2.11, "Hf40–O164": 2.34, "Hf40–O209": 2.17}, "broken_bonds_angstrom": {"Hf40–O114": 3.77, "Hf40–O207": 3.68}}, {"eV_higher": 2.17, "net_spin_moment_mu_B": 0, "new_bonds_angstrom": {"O72–H226": 0.97}}, {"eV_higher": 2.47, "net_spin_moment_mu_B": 0, "new_bonds_angstrom": {"O46–H226": 1.01}}, {"eV_higher": 2.81, "net_spin_moment_mu_B": 0, "new_bonds_angstrom": {"Hf14–O171": 2.46, "Hf40–O209": 2.13, "O50–H226": 0.97}, "broken_bonds_angstrom": {"Zr17–O78": 3.09}}, {"eV_higher": 3.01, "net_spin_moment_mu_B": 0, "new_bonds_angstrom": {"O50–H226": 0.98}}]}}, "charges_tried_and_not_held_with_the_passivant": {"HSE06": {"0": "an electron lay in the stack's own empty states, wholly or in part"}, "r²SCAN": {"0": "an electron lay in the stack's own empty states, wholly or in part"}}, "run_times": ["r²SCAN relaxation in our DFT code, 32 runs (225 to 226 atoms): 86 to 932 s each on 16 vCPUs (AMD EPYC, Intel Xeon).", "search of the defect's forms with the learned potential PET-MAD, 6 runs (224 to 226 atoms): 142 to 505 s each on 16 vCPUs (AMD EPYC, Intel Xeon).", "r²SCAN single point with a search for lower states in our DFT code, 7 runs (225 to 226 atoms): 170 to 472 s each on 16 vCPUs (AMD EPYC, Intel Xeon).", "r²SCAN rough single points on the proposed forms in our DFT code, 12 runs (224 to 226 atoms): 51 to 371 s each on 16 vCPUs (AMD EPYC, Intel Xeon, Intel Xeon 6975P-C).", "r²SCAN relaxation in our DFT code, 33 runs (224 to 225 atoms): 12 to 32 s each on one H100.", "relaxations with a learned potential, and not DFT, 22 runs (224 to 226 atoms): 6 to 20 s each on one shared H100.", "r²SCAN single point with a search for lower states in our DFT code, 6 runs (224 to 225 atoms): 14 to 21 s each on one H100.", "HSE06 relaxation in our DFT code (225 atoms): 561 s on 16 vCPUs (AMD EPYC).", "HSE06 single point with a search for lower states in our DFT code, 6 runs (225 to 226 atoms): 41 to 54 s each on one H200.", "HSE06 relaxation in our DFT code, 11 runs (224 to 225 atoms): 19 to 46 s each on one H100.", "HSE06 single point with a search for lower states in our DFT code, 6 runs (224 to 225 atoms): 43 to 53 s each on one H100.", "HISS single point with a search for lower states in our DFT code, 6 runs (224 to 225 atoms): 57 to 66 s each on one H100.", "HISS single point with a search for lower states in our DFT code (225 atoms): 69 s on one H200.", "TASK single point with a search for lower states in our DFT code, 6 runs (224 to 225 atoms): 14 to 22 s each on one H100.", "TASK single point with a search for lower states in our DFT code (225 atoms): 179 s on 16 vCPUs (AMD EPYC).", "r²SCAN displacements of hydrogen in our DFT code (225 atoms): 596 s on 16 vCPUs (Intel Xeon 6975P-C).", "HSE06 relaxation in our DFT code, 6 runs (226 atoms): 21 to 53 s each on one H200."]}